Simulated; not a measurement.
{"formula": "Ca2Cu3AgSb4", "space_group": "P-4m2", "property": "electric field gradients and quadrupole couplings", "method": {"name": "r²SCAN", "program": "dft", "known_error": "In our tests on 74 crystals, 83 quadrupole couplings of various elements lay typically 10% from the measured ones, and within 25% four times in five, though small ones can be far off."}, "notes": ["The gradients are for atoms at rest. Vzz is the tensor's principal value of largest size. A coupling is the size of eQVzz/h, for the isotope's tabulated quadrupole moment Q (Stone, IAEA, INDC(NDS)-0833, 2021). A site's number counts its element's sites in the structure's order.", "Spin–orbit coupling is left out, which can move the gradients at and beside Sb. In our tests it moved some heavy elements' by next to nothing, and Bi's in Bi₂Se₃ by over half."], "caution": "Some of these results are doubtful; see the notes after them.", "structure": {"cell": {"a": 4.484, "c": 11.134}, "sites": [["Ca", "2g", 0, 0.5, 0.2379], ["Cu", "1a", 0, 0, 0], ["Cu", "2g", 0, 0.5, 0.6318], ["Ag", "1b", 0.5, 0.5, 0], ["Sb", "1c", 0.5, 0.5, 0.5], ["Sb", "1d", 0, 0, 0.5], ["Sb", "2g", 0, 0.5, 0.8569]], "relaxed_in": "r²SCAN", "starting_structure": "a calculated one from the Alexandria database"}, "values": {"sites": {"Ca": {"Vzz_1e21_V_per_m2": 1.05, "asymmetry": 0.02, "isotope": "43Ca", "quadrupole_coupling_size_MHz": 1.03, "highest_NQR_line_MHz": 0.222}, "Cu1": {"Vzz_1e21_V_per_m2": -0.38, "asymmetry": 0.0, "Vzz_axis": "along c", "isotope": "63Cu", "quadrupole_coupling_size_MHz": 2.04, "highest_NQR_line_MHz": 1.02}, "Cu2": {"Vzz_1e21_V_per_m2": -3.24, "asymmetry": 0.02, "Vzz_axis": "along c (towards a neighbouring Sb)", "isotope": "63Cu", "quadrupole_coupling_size_MHz": 17.2, "highest_NQR_line_MHz": 8.62}, "Ag": {"Vzz_1e21_V_per_m2": -1.77, "asymmetry": 0.0}, "Sb1": {"Vzz_1e21_V_per_m2": -24.6, "asymmetry": 0.0, "isotope": "121Sb", "quadrupole_coupling_size_MHz": 323, "highest_NQR_line_MHz": 96.9}, "Sb2": {"Vzz_1e21_V_per_m2": -24.2, "asymmetry": 0.0, "isotope": "121Sb", "quadrupole_coupling_size_MHz": 318, "highest_NQR_line_MHz": 95.5}, "Sb3": {"Vzz_1e21_V_per_m2": -1.7, "asymmetry": 0.3, "isotope": "121Sb", "quadrupole_coupling_size_MHz": 22.4, "highest_NQR_line_MHz": 6.59}}}, "ground_state": {"method": "r²SCAN", "program": "dft", "energy_above_hull_meV_per_atom": 61, "magnetic_order": "none"}, "notes_on_the_results": {"notes": ["By Löwdin's projections, Cu1's d orbitals hold 9.82 electrons, and dxy + dx²−y² − (dxz + dyz)/2 − dz² is +0.02, with z along the axis of Vzz; Cu2's d orbitals hold 9.76 electrons, and dxy + dx²−y² − (dxz + dyz)/2 − dz² is −0.01, with z along the axis of Vzz. These counts move charge from anions to cations, so they compare only between sites with like neighbours, and to about 0.03 electron. A positive imbalance makes Vzz more positive, but uneven p orbitals, which aren't counted, often outweigh it.", "At Ca, Ag, Sb1, Sb2 and Sb3, a coarser mesh of k-points may change the gradient by up to a quarter, or by 0.04 × 10²¹ V/m² where it is small."]}, "run_times": {"this_property": ["r²SCAN single point with electric field gradients (10 atoms, 1,690 k-points): 41 s on 16 vCPUs (Intel Xeon).", "r²SCAN single point with electric field gradients (10 atoms, 784 k-points): 84 s on 4 vCPUs (Intel Xeon).", "r²SCAN single point (10 atoms, 384 k-points): 59 s on 4 vCPUs (Intel Xeon).", "Together these used 20 vCPU-minutes."]}}